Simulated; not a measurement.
{"formula": "Na2Li(NH2)3", "space_group": "P4_2/m", "property": "point defect", "of": {"defect": "Li vacancy"}, "method": {"name": "HSE06 supercell at one k-point, with the atoms held where r²SCAN left them after a search in PBEsol, and corrected for its size", "program": "VASP 6.6.1, with our DFT code for the band gap and the permittivities, and pydefect 0.10.1 for the correction", "known_error": "This sort of defect wasn't checked systematically, but donors' levels deeper than 0.1 eV were 0.3 eV from measured ones on average, and anion vacancies' 0.5 eV; it binds localised holes less deeply than our study in r²SCAN, by up to 2 eV in the widest gaps."}, "notes": ["Charges from +1 to −1 were calculated, in a supercell of 96 atoms whose images lie 8.8 Å apart. There, at one mean-value k-point, away from Γ, VASP relaxed six defect structures with PBEsol, and then, with r²SCAN, the best at each charge that the defect held. A relaxation stops, often at its first step in the second functional, once it is predicted to gain under 4 meV more in the first or 8 meV in the second, and that gain is counted. One that runs out of steps may have up to 50 meV left. The size correction (after Kumagai and Oba) uses a static permittivity of 14.7 to 16.1 by axis.", "Only the nearest neighbours are listed, so longer bonds may be left out.", "The remaining notes are on the crystal's structure and ground state.", "The gap in r²SCAN is typically 20 to 30% too narrow, by our tests."], "caution": "Some of these results are doubtful; see the notes after them.", "values": {"host_band_gap_eV": 3.99, "stable_charges": [0, -1], "further_charges_may_be_stable": true, "transition_levels": [{"charges": "0/-1", "above_valence_band_eV": 0.73, "below_conduction_band_eV": 3.26}]}, "structure": {"cell": {"a": 6.2, "c": 10.866}, "sites": [["Na", "2a", 0, 0, 0], ["Na", "2f", 0.5, 0.5, 0.25], ["Na", "4i", 0, 0.5, 0.1425], ["Li", "4j", 0.3578, 0.3473, 0], ["N", "4j", 0.2742, 0.6607, 0], ["N", "8k", 0.2015, 0.7236, 0.3389], ["H", "8k", 0.0557, 0.6554, 0.3586], ["H", "8k", 0.1652, 0.1627, 0.2266], ["H", "8k", 0.2432, 0.3082, 0.4263]], "relaxed_in": "r²SCAN", "starting_structure": "a calculated one from the Materials Project"}, "ground_state": {"method": "r²SCAN", "program": "our DFT code", "energy_above_hull_meV_per_atom": 0, "magnetic_order": "none"}, "notes_on_the_results": {"notes": ["VASP then ran HSE06 on two of the defect's structures and on the perfect cell, with the atoms held. Those are the states that were stable in r²SCAN or might become so, and the hybrid hasn't tested any other charge. The valence-band top is the perfect cell's highest level, moved by r²SCAN's step from its k-point to the true top, and the gap of 4.0 eV is HSE06's by our DFT code.", "As the Fermi level rises through the gap, the defect's charge goes from 0 to −1. (0/−1) lies 0.73 eV above the valence-band top and 3.26 eV below the conduction-band bottom. No positive state was found to be stable in the gap (but no starting structure put a second hole into the first one's distortion).", "Counting from the valence-band top, the study from r²SCAN's energies, in the same gap, has (0/−1) at 1.64 eV. That study's energy at a charge of 0 isn't plain r²SCAN's, whose self-interaction tends to spread a carrier. The trapped hole's energy is taken from its orbital, as calculated in the same structure without that carrier.", "At a charge of −1, its 4 nearest N (at first 2.01 to 2.28 Å away) move about 0.2 Å outwards, and its 4 nearest H (at first 2.31 to 2.37 Å away) move about 0.2 Å inwards. At a charge of 0, with one unpaired electron and 76% of the atoms' spin on one N, one H atom nearby moves 1.1 Å towards the site, and then has 1 N at 1.03 Å.", "With self-interaction taken out, the study in r²SCAN traps a hole 1.64 eV from the valence-band top, at a charge of 0. Methods can differ by half an eV or more on such a carrier, even on one structure.", "HSE06 often makes so wide a gap too narrow, by a few tenths of an eV or, in the widest, by over 2 eV, so levels may lie further from one edge or both than is given, and one just inside the true gap may be missed."]}, "run_times": {"this_property": ["Our DFT code, r²SCAN single point (48 atoms, 36 k-points): 14 s on 4 vCPUs (Intel Xeon).", "Our DFT code, HSE06 single point with band energies (48 atoms, 18 k-points, bands at 1 k-point): 89 s on 16 vCPUs (Intel Xeon).", "Our DFT code, r²SCAN single point with band energies (48 atoms, 75 k-points, bands at 4 k-points): 7 s on 16 vCPUs (Intel Xeon).", "Our DFT code, r²SCAN DFPT Γ-point phonons, permittivity and Born charges with their ground state (48 atoms, 36 k-points, further k-points of its own for the field's response): 76 s on 16 vCPUs (AMD EPYC).", "pydefect, finite-size charge corrections, 14 runs: 2 to 7 s each on 4 vCPUs, summing to 43 s.", "Its runs, timed or not, include those on the perfect crystal, and the semilocal search for the defect's structures."]}}